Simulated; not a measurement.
{"formula": "Na3OCl", "space_group": "Pm-3m", "property": "point defect", "of": {"defect": "interstitial O"}, "method": {"name": "r²SCAN supercell at one k-point, searched from several starting structures in PBEsol, corrected for its size, and set against HSE06's band edges", "program": "VASP 6.6.1, with our DFT code for the band edges and the permittivity, and pydefect 0.10.1 for the correction"}, "notes": ["Each charge's spin was chosen at a k-point that splits degenerate levels, and in PBEsol unless another came close there, so a higher one may be the true one. Only its likeliest places were calculated, so a lower one may have been missed. Only the nearest neighbours are listed, so longer bonds may be left out.", "The remaining notes are on the crystal's structure and ground state.", "The gap in r²SCAN is typically 20 to 30% too narrow, by our tests."], "caution": "Some of these results are doubtful; see the notes after them.", "structure": {"cell": {"a": 4.466}, "sites": [["Na", "3c", 0, 0.5, 0.5], ["O", "1b", 0.5, 0.5, 0.5], ["Cl", "1a", 0, 0, 0]], "relaxed_in": "r²SCAN", "starting_structure": "a measured one from the Crystallography Open Database"}, "values": {"stable_charges": null, "transition_levels": null, "formation_energy_with_fermi_level_at_valence_band_top_eV": null, "formation_energy_with_fermi_level_in_mid_gap_eV": null}, "ground_state": {"method": "r²SCAN", "program": "our DFT code", "energy_above_hull_meV_per_atom": 7, "magnetic_order": "none"}, "notes_on_the_results": {"notes": ["Charges from +2 to −2 were calculated, in a supercell of 50 atoms whose images lie 10.0 Å apart. There, at one mean-value k-point, away from Γ, VASP relaxed 15 defect structures with PBEsol, and then, with r²SCAN, the best at each charge that the defect held. A relaxation stops, often at its first step in the second functional, once it is predicted to gain under 4 meV more in the first or 8 meV in the second, and that gain is counted. One that runs out of steps may have up to 50 meV left. The size correction (after Kumagai and Oba) uses a static permittivity of 14.5.", "The band edges are HSE06's, by our DFT code, 3.6 eV apart. Aligned by the mean electrostatic potential, HSE06's valence-band top lies 0.78 eV below r²SCAN's, and its conduction-band bottom 0.09 eV above r²SCAN's, whose gap is 2.71 eV with the supercell's settings. Unless it is said below, a deep level stays put while those edges move, so its depth changes by that edge's shift.", "The defect's levels aren't settled, since at a charge of +2 the whole cell rearranged. Started from the same rearrangement, the perfect supercell gains nothing that matters in PBEsol, so the rearrangement is the defect's own, and reaches too far for this cell.", "The study goes on without counting those runs of the defect, so none of the numbers below is settled. That leaves no calculated state at a charge of +2, though one there may be stable. It may lie far lower, so any formation energy below may be far too high, and any charge beyond those that were calculated is a guess. As the Fermi level rises through the gap, the defect's charge goes from 0 to −1, then −2. (0/−1) lies 2.14 eV above the valence-band top and 1.44 eV below the conduction-band bottom. (−1/−2) lies 2.71 eV above the valence-band top and 0.87 eV below the conduction-band bottom.", "At a charge of −2, it has 6 Na at 2.22 to 2.64 Å, and one Cl atom has moved 1.4 Å away from it. At a charge of −1, with one unpaired electron and 80% of the atoms' spin on one O, it has 5 Na at 2.21 to 2.45 Å and 1 Cl at 2.48 Å, and one Cl atom has moved 0.9 Å away from it. At a charge of 0, it has 1 O at 1.54 Å.", "Formation energy, not settled: 1.38 eV with the Fermi level in mid-gap (1.38 eV at the valence-band top and −0.93 eV at the conduction-band bottom), under the conditions of growth that favour the defect most, with a chemical potential, counted from the element at 0 K, of −1.10 eV for O, in equilibrium with O₂ gas at 1000 K and 1 bar. Under the conditions that favour it least, it costs 2.97 eV more. Where the energy is below zero, the defect would form until it had moved the Fermi level. These energies put the crystal 7 meV per atom above its competing phases of other formulas, which is within the functional's error, so it is taken as level with them, which narrows the chemical potentials' range or fixes them.", "At a charge of −1 the defect can capture a hole from the valence-band top, which frees 2.14 eV. Its luminescence isn't settled, since its levels aren't, so these numbers are only for information. The atoms then rearrange, by 19.1 amu^½ Å in mass-weighted distance, and give 2.23 eV to phonons, which is more than that, so it gives off no light. Of that relaxation, 0.42 eV is the correction for the cell's size, mostly for the ions' polarisation beyond it. The motion and its forces are only those within the cell. An atom moves by 1.5 Å or more, so that distance is too long if a like site lies nearer. By the forces that set off that motion, the phonons' mean energy is 8 meV, and so the Huang–Rhys factor is 290. The two states' parabolas cross 0.00 eV up, which is the classical barrier to capture without light. Any error in HSE06's gap passes into these energies.", "At a charge of +2 at least one starting structure didn't settle, or rearranged the whole cell, and is left out.", "Another form of this crystal is 3 meV per atom lower, so this one may be unstable to a distortion that this supercell can't hold."], "on_the_method": {"known_error": "This sort of defect wasn't checked systematically, but donors' levels deeper than 0.1 eV were 0.4 eV from measured ones on average, and anion vacancies' 0.6 eV; formation energies were 0.5 eV off for Schottky and Frenkel pairs, nearly all in halides, and a like calculation of neutral oxygen vacancies was 0.8 eV off."}}, "run_times": {"this_property": ["Our DFT code, r²SCAN single point, 2 runs (5 atoms): 3 s (500 k-points) and 4 s (5×5×5 k-mesh) on 4 vCPUs (Intel Xeon).", "Our DFT code, HSE06 single point with band energies (5 atoms, 5×5×5 k-mesh, bands at 2 k-points): 6 s on 16 vCPUs (AMD EPYC).", "Our DFT code, r²SCAN single point with band energies (5 atoms, 256 k-points, bands at 4 k-points): 5 s on 4 vCPUs (Intel Xeon).", "Our DFT code, r²SCAN DFPT Γ-point phonons, permittivity and Born charges with their ground state (5 atoms, 256 k-points, further k-points of its own for the field's response): 31 s on 4 vCPUs (AMD EPYC).", "pydefect, finite-size charge corrections, 14 runs: 2 to 4 s each on 4 vCPUs, summing to 39 s.", "Its runs, timed or not, include those on the perfect crystal, and any on an element, but not those behind its hull of competing phases."]}}